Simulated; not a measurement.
{"formula": "Hg3ZrS2Cl6", "space_group": "P2_1/c", "property": "band gap under pressure", "method": {"name": "r²SCAN+rVV10, from cells of slightly less and more volume with the shape and atoms relaxed, at 0 K", "program": "dft", "known_error": "In our tests of r²SCAN on nine mostly stiff crystals without moments, the gap's dE/d ln V was on average 1.0 eV from the measured one and its dE/dP 7 meV per GPa, though a soft crystal's error per GPa can be many times that."}, "notes": ["Its molecules, chains or layers are only weakly bound to one another, so the modulus, and any slope per GPa, is rough.", "The slopes leave out spin–orbit coupling, which can change them.", "The remaining notes are on the crystal's structure and ground state.", "The gap of a halide in r²SCAN+rVV10 is typically 25 to 35% too narrow, by our tests."], "caution": "Some of these results are doubtful; see the notes after them.", "values": {"gap_slope_with_pressure_meV_per_GPa": -23.7, "gap_slope_with_log_volume_eV": 0.59, "least_direct_gap_slope_with_log_volume_eV": -1.85, "hydrostatic_bulk_modulus_GPa": 25.0}, "structure": {"cell": {"a": 6.546, "b": 7.337, "c": 12.95, "beta": 92.29}, "sites": [["Hg", "2a", 0, 0, 0], ["Hg", "4e", 0.0081, 0.1971, 0.2631], ["Zr", "2d", 0.5, 0, 0.5], ["S", "4e", 0.1633, 0.5435, 0.6688], ["Cl", "4e", 0.1738, 0.6432, 0.9397], ["Cl", "4e", 0.3544, 0.0548, 0.6702], ["Cl", "4e", 0.3697, 0.2049, 0.9342]], "relaxed_in": "r²SCAN+rVV10", "starting_structure": "a measured one from the Crystallography Open Database"}, "ground_state": {"method": "r²SCAN+rVV10", "program": "dft", "energy_above_hull_meV_per_atom": 0, "band_gap_eV": 3.12, "band_gap_with_spin_orbit_eV": 3.09, "magnetic_order": "none"}, "notes_on_the_results": {"notes": ["With 2% less and more volume (steps of 0.02 in ln V), and the shape and atoms relaxed, the pressure changes by +0.54 and −0.46 GPa, which is a bulk modulus of 25.0 GPa. Each 1% of volume changes a by 0.39%, b by 0.41% and c by 0.18%, and the angles too.", "The r²SCAN+rVV10 gap changes by −14 meV when squeezed and by +10 meV when stretched, so dE/d ln V is 0.59 eV and dE/dP is −23.7 meV per GPa.", "The least direct gap changes by +38 meV when squeezed and by −36 meV when stretched, so its dE/d ln V is −1.85 eV and its dE/dP is 73.7 meV per GPa.", "A slope of under 1 eV in the volume is within the method's error, so even its sign is unsure."]}, "run_times": {"this_property": ["r²SCAN+rVV10 relaxation in a fixed cell, 7 runs (24 atoms, 64 k-points): from 22 s (1 step) to 41 s (5 steps) on 16 vCPUs (AMD EPYC), summing to 3.9 min.", "r²SCAN+rVV10 single point with band energies, 3 runs (24 atoms, 18 k-points, bands at 40 k-points): 14 to 17 s each on 16 vCPUs (AMD EPYC), summing to 48 s.", "Together these used 75 vCPU-minutes."]}}